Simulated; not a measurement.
{"series": "Exchange of hydroxide, oxide or water for C₃H₄O₄, to give M(V) with 1 × malonate, at a net charge of 0", "what_changes": "the element M", "about": "These values are gathered from the members' own records, and the series may have further members that aren't given here. A pair of members is compared in the methods that have both. The methods disagree on it if two put it in opposite orders, each by more than any stated margin, and it's otherwise too close to tell if one is within that margin. Signs are counted likewise. A percentage is null where the mean size is within the margin. Agreement between methods doesn't show that they're right.", "quantities": [{"quantity": "log₁₀ K of exchange, with 12 outer waters", "methods_and_checks": ["Single points in def2-TZVPD and SMD water, with any CCSD(T) in a local approximation (DLPNO) and near its basis limit, on B3LYP-D4's structures and vibrations of the lowest forms that a learned potential proposed, at 25 °C. Any CCSD(T) has ωB97M-V's outer waters. All methods share their arrangements, which scatter by about 6 kJ/mol a solute, so small differences between members may be chance. We found too few measured constants of this sort to check it. As a rough guide, this is the check of our binding constants. Against 553 binding constants that were measured, or follow from measured constants, ωB97M-V's values with 12 outer waters were 2.5 powers of ten off on average (50% of their mean size), with a mean error of +1.8.", {"for": ["V", "Nb", "Ta"], "about": "The local approximation can err more for a metal's oxo ions than for other species. On seven such reactions it was within 0.04 eV of canonical CCSD(T) for four, and off by 1.0, 2.2 and 2.3 powers of ten for the rest, the last being for HMnO₄'s pKa with no outer waters, which it puts at −2.0 against the canonical −4.3 (about 50% off)."}], "members": [{"member": "V", "note": "[VO(OH)₃] + C₃H₄O₄ ⇌ [VO(C₃H₂O₄)(OH)(H₂O)₂]. Its record lists a doubt.", "ωB97M-V": 2.1, "PBE0-D3(BJ)": -1.0, "r²SCAN-D4": 1.8}, {"member": "Nb", "note": "[NbO(OH)₃(H₂O)₂] + C₃H₄O₄ ⇌ [NbO(C₃H₂O₄)(OH)(H₂O)₂] + 2 H₂O.", "ωB97M-V": 5.1, "PBE0-D3(BJ)": 6.4, "r²SCAN-D4": 4.8, "CCSD(T)": 5.8}, {"member": "Mo", "note": "[MoO(OH)₃(H₂O)] + C₃H₄O₄ ⇌ [MoO(C₃H₂O₄)(OH)(H₂O)₂] + H₂O.", "ωB97M-V": 5.8, "PBE0-D3(BJ)": 4.9, "r²SCAN-D4": 4.7}, {"member": "Ta", "note": "[TaO(OH)₃(H₂O)₂] + C₃H₄O₄ ⇌ [Ta(C₃H₂O₄)(OH)₃(H₂O)] + 2 H₂O.", "ωB97M-V": 5.0, "PBE0-D3(BJ)": 5.9, "r²SCAN-D4": 4.9}, {"member": "W", "note": "[WO(OH)₃(H₂O)₂] + C₃H₄O₄ ⇌ [WO(C₃H₂O₄)(OH)(H₂O)₂] + 2 H₂O.", "ωB97M-V": 5.9, "PBE0-D3(BJ)": 6.8, "r²SCAN-D4": 5.0}]}, {"quantity": "log₁₀ K of exchange, with no outer waters", "methods_and_checks": ["Single points in def2-TZVPD and SMD water, with any CCSD(T) in a local approximation (DLPNO) and near its basis limit, on B3LYP-D4's structures and vibrations of the lowest forms that a learned potential proposed, at 25 °C. Each species' form was chosen by ωB97M-V, allowing for outer waters, and so needn't be its lowest without them, or in another method. We found too few measured constants of this sort to check it. As a rough guide, this is the check of our binding constants. Against 553 binding constants that were measured, or follow from measured constants, ωB97M-V's values with no outer waters were 9.3 powers of ten off on average (185% of their mean size), with a mean error of +9.3.", {"for": ["V", "Nb", "Ta"], "about": "The local approximation can err more for a metal's oxo ions than for other species. On seven such reactions it was within 0.04 eV of canonical CCSD(T) for four, and off by 1.0, 2.2 and 2.3 powers of ten for the rest, the last being for HMnO₄'s pKa with no outer waters, which it puts at −2.0 against the canonical −4.3 (about 50% off)."}], "members": [{"member": "V", "note": "[VO(OH)₃] + C₃H₄O₄ ⇌ [VO(C₃H₂O₄)(OH)(H₂O)₂]. Its record lists a doubt.", "ωB97M-V": -4.7, "PBE0-D3(BJ)": -5.4, "r²SCAN-D4": -3.0, "LC-ωPBE-D3(BJ)": -5.2}, {"member": "Nb", "note": "[NbO(OH)₃(H₂O)₂] + C₃H₄O₄ ⇌ [NbO(C₃H₂O₄)(OH)(H₂O)₂] + 2 H₂O.", "ωB97M-V": 4.0, "PBE0-D3(BJ)": 4.6, "r²SCAN-D4": 3.8, "LC-ωPBE-D3(BJ)": 5.0, "CCSD(T)": 4.7}, {"member": "Mo", "note": "[MoO(OH)₃(H₂O)] + C₃H₄O₄ ⇌ [MoO(C₃H₂O₄)(OH)(H₂O)₂] + H₂O.", "ωB97M-V": 4.7, "PBE0-D3(BJ)": 4.3, "r²SCAN-D4": 4.4}, {"member": "Ta", "note": "[TaO(OH)₃(H₂O)₂] + C₃H₄O₄ ⇌ [Ta(C₃H₂O₄)(OH)₃(H₂O)] + 2 H₂O.", "ωB97M-V": 8.9, "PBE0-D3(BJ)": 9.4, "r²SCAN-D4": 9.1, "LC-ωPBE-D3(BJ)": 10.1}, {"member": "W", "note": "[WO(OH)₃(H₂O)₂] + C₃H₄O₄ ⇌ [WO(C₃H₂O₄)(OH)(H₂O)₂] + 2 H₂O.", "ωB97M-V": 6.3, "PBE0-D3(BJ)": 6.8, "r²SCAN-D4": 6.1, "LC-ωPBE-D3(BJ)": 7.3}]}, {"quantity": "the product's shortest bond from the centre to that ligand, in Å", "methods_and_checks": ["B3LYP-D4 in C-PCM water, with no outer waters. Each species' form was chosen by ωB97M-V, allowing for outer waters, and so needn't be its lowest without them, or in another method."], "members": [{"member": "V", "note": "In [VO(C₃H₂O₄)(OH)(H₂O)₂].", "B3LYP-D4": 1.867}, {"member": "Nb", "note": "In [NbO(C₃H₂O₄)(OH)(H₂O)₂].", "B3LYP-D4": 2.008}, {"member": "Mo", "note": "In [MoO(C₃H₂O₄)(OH)(H₂O)₂].", "B3LYP-D4": 1.993}, {"member": "Ta", "note": "In [Ta(C₃H₂O₄)(OH)₃(H₂O)].", "B3LYP-D4": 2.039}, {"member": "W", "note": "In [WO(C₃H₂O₄)(OH)(H₂O)₂].", "B3LYP-D4": 2.005}]}]}